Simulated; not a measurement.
{"formula": "PbAl2Si2O8", "space_group": "C2/c", "property": "electric field gradients and quadrupole couplings", "method": {"name": "r²SCAN", "program": "dft", "known_error": "In our tests on 74 crystals, 83 quadrupole couplings of various elements lay typically 10% from the measured ones, and within 25% four times in five, though small ones can be far off."}, "notes": ["The gradients are for atoms at rest. Vzz is the tensor's principal value of largest size. A coupling is the size of eQVzz/h, for the isotope's tabulated quadrupole moment Q (Stone, IAEA, INDC(NDS)-0833, 2021). A site's number counts its element's sites in the structure's order.", "Spin–orbit coupling is left out, which can move the gradients at and beside Pb. In our tests it moved some heavy elements' by next to nothing, and Bi's in Bi₂Se₃ by over half.", "We haven't compared a gradient at Pb with measurement, so the known error doesn't cover it.", "The remaining notes are on the crystal's structure and ground state.", "The gap in r²SCAN is typically 20 to 30% too narrow, by our tests.", "With spin–orbit coupling a gap in r²SCAN is usually too narrow, so it needn't be nearer the real one than the gap without."], "caution": "Some of these results are doubtful; see the notes after them.", "values": {"sites": {"Pb": {"Vzz_1e21_V_per_m2": -11.6, "asymmetry": 0.79}, "Al1": {"Vzz_1e21_V_per_m2": 1.12, "asymmetry": 0.71, "Vzz_axis": "at 81° to its shortest bond (to O)", "isotope": "27Al", "quadrupole_coupling_size_MHz": 3.97, "highest_NQR_line_MHz": 1.1}, "Al2": {"Vzz_1e21_V_per_m2": 1.63, "asymmetry": 0.73, "Vzz_axis": "at 82° to its shortest bond (to O)", "isotope": "27Al", "quadrupole_coupling_size_MHz": 5.78, "highest_NQR_line_MHz": 1.6}, "Si1": {"Vzz_1e21_V_per_m2": -1.33, "asymmetry": 0.83}, "Si2": {"Vzz_1e21_V_per_m2": 1.8, "asymmetry": 0.89}, "O1": {"Vzz_1e21_V_per_m2": -5.51, "asymmetry": 0.87, "isotope": "17O", "quadrupole_coupling_size_MHz": 3.41, "highest_NQR_line_MHz": 0.922}, "O2": {"Vzz_1e21_V_per_m2": -5.1, "asymmetry": 0.97, "isotope": "17O", "quadrupole_coupling_size_MHz": 3.16, "highest_NQR_line_MHz": 0.839}, "O3": {"Vzz_1e21_V_per_m2": 4.53, "asymmetry": 0.81, "isotope": "17O", "quadrupole_coupling_size_MHz": 2.8, "highest_NQR_line_MHz": 0.764}, "O4": {"Vzz_1e21_V_per_m2": 5.53, "asymmetry": 0.56, "isotope": "17O", "quadrupole_coupling_size_MHz": 3.43, "highest_NQR_line_MHz": 0.975}, "O5": {"Vzz_1e21_V_per_m2": 5.77, "asymmetry": 0.28, "isotope": "17O", "quadrupole_coupling_size_MHz": 3.57, "highest_NQR_line_MHz": 1.06}, "O6": {"Vzz_1e21_V_per_m2": 6.28, "asymmetry": 0.35, "isotope": "17O", "quadrupole_coupling_size_MHz": 3.89, "highest_NQR_line_MHz": 1.14}, "O7": {"Vzz_1e21_V_per_m2": 5.89, "asymmetry": 0.55, "isotope": "17O", "quadrupole_coupling_size_MHz": 3.64, "highest_NQR_line_MHz": 1.04}, "O8": {"Vzz_1e21_V_per_m2": 4.71, "asymmetry": 0.59, "isotope": "17O", "quadrupole_coupling_size_MHz": 2.92, "highest_NQR_line_MHz": 0.825}}}, "structure": {"cell": {"a": 13.255, "b": 13.115, "c": 8.39, "beta": 100.33}, "sites": [["Pb", "8f", 0.1738, 0.2421, 0.1927], ["Al", "8f", 0.077, 0.3696, 0.5223], ["Al", "8f", 0.1328, 0.0709, 0.8863], ["Si", "8f", 0.0737, 0.1365, 0.5096], ["Si", "8f", 0.1403, 0.4244, 0.9001], ["O", "8f", 0.051, 0.1308, 1.0037], ["O", "8f", 0.0567, 0.3709, 0.9946], ["O", "8f", 0.1009, 0.2491, 0.4446], ["O", "8f", 0.1154, 0.0596, 0.3861], ["O", "8f", 0.1263, 0.4541, 0.3972], ["O", "8f", 0.1278, 0.121, 0.6951], ["O", "8f", 0.1393, 0.3775, 0.7222], ["O", "8f", 0.2498, 0.3842, 0.0048]], "relaxed_in": "r²SCAN", "starting_structure": "a calculated one from the Materials Project"}, "ground_state": {"method": "r²SCAN", "program": "dft", "energy_above_hull_meV_per_atom": 0, "magnetic_order": "none"}, "notes_on_the_results": {"notes": ["By Löwdin's projections, Al1's p orbital along the axis of Vzz holds 0.37 electrons, and the two across it 0.39 each on average; Al2's p orbital along the axis of Vzz holds 0.37 electrons, and the two across it 0.40 each on average. These counts move charge from anions to cations, so they compare only between sites with like neighbours, and to about 0.03 electron. In our tests an imbalance of under 0.2 electron followed the gradient poorly.", "Where the asymmetry is near 1, Vzz's sign and axis say little.", "The remaining notes are on the crystal's structure and ground state.", "The ground state's band edges weren't searched for again with spin–orbit coupling, so its gap with that may be too wide."]}, "run_times": {"this_property": ["r²SCAN single point with electric field gradients (52 atoms, 60 k-points): 20 s on 16 vCPUs (AMD EPYC).", "r²SCAN single point (52 atoms, 60 k-points): 33 s on 16 vCPUs (AMD EPYC).", "Together these used 14 vCPU-minutes."]}}